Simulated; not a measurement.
{"material": "AlN with Mg on 25% of the cation sites and Zr on 25% of the cation sites, with the dopants confined to every second basal plane, stress-free", "wanted": "its permittivity, stiffness and piezoelectric constants", "series": ["AlN with 12 Mg on cation sites and 12 Zr on cation sites, in a cell of 48 formula units, stress-free: the dopants' arrangement changes", "AlN with n Mg on cation sites and n Zr on cation sites, in a cell of 48 formula units, with the dopants confined to every second basal plane, stress-free: the number n changes"], "method": "Plane-wave PAW DFT in our DFT code, at 0 K, in a neutral periodic cell of 48 formula units, Al24Mg12Zr12N48, with a smooth cutoff centred at 570 eV (510 in HSE06). Structures were searched with the learned potential PET-MAD, and relaxed on the forces of r²SCAN+rVV10. The cell's a and c are relaxed, and it keeps its hexagonal shape. Values in r²SCAN, PBEsol, LDA and HSE06 are each relaxed again in that functional, on its own lattice. Gaps are between the last filled and the first empty level on four k-points that include Γ, after a search for lower electronic states. Optical permittivities and Born charges are by perturbation theory, on k-points that our DFT code refines. The ions' harmonic response, the stiffness and the Berry phases are by finite differences on the k-point (¼, ¼, ¼), and in HSE06 on those four points.", "definitions": "Permittivities are relative and at fixed strain, stiffnesses are at fixed field, and piezoelectric constants are the proper ones. All are those of one domain, with no part from moving walls, hopping defects or a change of phase. Axis 3 is c, from a cation to the anion that it bonds along c, and the tensors are averaged about it. d33f = e33/C33 and e31f = e31 − e33·C13/C33 are a clamped film's, kt² = e33²/(e33² + ε₀·ε33·C33), and the sound speed is the longitudinal one at open circuit. The effective polar frequency is that at which one vibration with all the Born charges' strength would give the ions' part of the permittivity. The shifts are means along axis 3, for a field or a strain along it, and linearity is tested only there. Coordinations are Hoppe's effective ones.", "known_errors": ["Mean errors of r²SCAN+rVV10 against measurements at room temperature, with marks that were set beforehand: undoped wurtzites' stiffness, 5% on 15 values (mark 10%); undoped wurtzites' piezoelectric constants, 17% on 6 values (mark 20%); undoped wurtzites' static permittivity, 8% on 5 values (mark 15%); AlScN's stiffness, 5% on 14 values (mark 10%) and 8% on 6 changes with doping (mark 50%); AlScN's piezoelectric constants e, 10% on 11 values (mark 20%) and 22% on 2 changes with doping (mark 50%); AlScN's piezoelectric constants d, 13% on 7 values (mark 30%); d33 in wurtzite alloys other than AlScN, 57% on 4 values (mark 30%), which misses; their gain in d33, 37% on 6 changes with doping (mark 50%); AlN alloys' coupling, 36% on 7 values (mark 30%) and 65% on 2 changes with doping (mark 50%), which misses; AlN alloys' sound speed, 6% on 5 values (mark 7%) and 20% on 3 changes with doping (mark 50%); AlN alloys' static permittivity, 19% on 8 values (mark 20%); wurtzites' optical permittivity, 12% on 11 values (mark 10%) and 37% on 5 changes with doping (mark 50%), which misses.", "For AlN and its alloys alone, the sizes were off by these amounts: static permittivity −35 to +15% (9 values); constants e −13 to +24% (14 values); constants d −22 to +28% (9 values); coupling −4 to +94% (7 values); stiffness −16 to +14% (19 values); optical permittivity −6 to −3% (3 values).", "Most alloys' measured values are films' or resonators', and laboratories differ by up to about half, so that error may not all be the method's. Strained films, GaN's piezoelectric constants and hosts other than AlN, GaN and ZnO weren't checked against measurements.", "Against denser k-meshes, in three alloys, the semilocal permittivities, stiffnesses and e33 moved by 0.2% at most, and the shears' e by under 2%.", "In 8 polar cells VASP, along our DFT code's patterns of shifts, differed on average by 12.6% in the ions' part of ε33, 1.2% in e33 and 0.3% in C33.", "In 12 nitride alloys, the standard deviation between two or three quasi-random arrangements was 0 to 8% in e33, 1 to 12% in d33f and 0 to 5% in ε33."], "phases": {"wurtzite": {"static_permittivity_33": {"r²SCAN+rVV10": 12.59, "r²SCAN": 12.58, "PBEsol": 13.69, "LDA": 13.51, "HSE06": 12.61}, "static_permittivity_11": {"r²SCAN+rVV10": 10.5, "r²SCAN": 10.54, "PBEsol": 11.17, "LDA": 10.94, "HSE06": 10.31}, "optical_permittivity_33": {"r²SCAN+rVV10": 5.55, "r²SCAN": 5.52, "PBEsol": 6.17, "LDA": 6.09, "HSE06": 5.23}, "optical_permittivity_11": {"r²SCAN+rVV10": 5.39, "r²SCAN": 5.36, "PBEsol": 5.94, "LDA": 5.88, "HSE06": 5.08}, "e33_C_per_m2": {"r²SCAN+rVV10": 2.09, "r²SCAN": 1.97, "PBEsol": 2.22, "LDA": 2.38, "HSE06": 2.14}, "e31_C_per_m2": {"r²SCAN+rVV10": -0.54, "r²SCAN": -0.51, "PBEsol": -0.55, "LDA": -0.58, "HSE06": -0.54}, "e15_C_per_m2": {"r²SCAN+rVV10": -0.41, "r²SCAN": -0.39, "PBEsol": -0.42, "LDA": -0.44, "HSE06": -0.38}, "d33_pm_per_V": {"r²SCAN+rVV10": 19.1, "r²SCAN": 17.4, "PBEsol": 24.4, "LDA": 26.8, "HSE06": 20.5}, "d31_pm_per_V": {"r²SCAN+rVV10": -7.1, "r²SCAN": -6.5, "PBEsol": -9.0, "LDA": -9.9, "HSE06": -7.5}, "d15_pm_per_V": {"r²SCAN+rVV10": -5.7, "r²SCAN": -5.4, "PBEsol": -6.2, "LDA": -6.2, "HSE06": -5.0}, "d33f_pm_per_V": {"r²SCAN+rVV10": 10.61, "r²SCAN": 9.92, "PBEsol": 12.6, "LDA": 13.28, "HSE06": 11.3}, "e31f_C_per_m2": {"r²SCAN+rVV10": -1.78, "r²SCAN": -1.64, "PBEsol": -2.0, "LDA": -2.21, "HSE06": -1.85}, "thickness_coupling_kt2_percent": {"r²SCAN+rVV10": 16.6, "r²SCAN": 15.0, "PBEsol": 18.7, "LDA": 20.9, "HSE06": 17.8}, "C33_GPa": {"r²SCAN+rVV10": 197, "r²SCAN": 199, "PBEsol": 176, "LDA": 179, "HSE06": 189}, "C11_GPa": {"r²SCAN+rVV10": 268, "r²SCAN": 267, "PBEsol": 253, "LDA": 265, "HSE06": 269}, "C12_GPa": {"r²SCAN+rVV10": 120, "r²SCAN": 116, "PBEsol": 117, "LDA": 125, "HSE06": 120}, "C13_GPa": {"r²SCAN+rVV10": 117, "r²SCAN": 114, "PBEsol": 115, "LDA": 122, "HSE06": 116}, "C44_GPa": {"r²SCAN+rVV10": 72, "r²SCAN": 72, "PBEsol": 67, "LDA": 70, "HSE06": 75}, "sound_speed_along_c_km_per_s": {"r²SCAN+rVV10": 7.83, "r²SCAN": 7.82, "PBEsol": 7.51, "LDA": 7.59, "HSE06": 7.74}, "gap_eV": {"r²SCAN+rVV10": 1.48, "r²SCAN": 1.48, "PBEsol": 1.21, "LDA": 1.2, "HSE06": 2.31}, "lattice_constants_A": {"r²SCAN+rVV10": [3.302, 5.161], "r²SCAN": [3.305, 5.178], "PBEsol": [3.307, 5.149], "LDA": [3.283, 5.096], "HSE06": [3.306, 5.146]}, "what_explains_them_in_r²SCAN+rVV10": {"c_over_a": 1.563, "mean_u": 0.3885, "least_and_most_buckling_of_a_column_A": [0.43, 0.73], "volume_per_cation_site_A3": 24.36, "density_g_per_cm3": 3.843, "by_element": {"Mg": {"coordination": 3.8, "bond_A": 2.028, "bader_charge_e": 1.69, "born_charge_11_33_e": [1.89, 1.97], "shift_against_N_pm_per_MV_per_cm": 0.29, "shift_against_N_pm_per_percent_of_strain": 0.59}, "Al": {"coordination": 3.8, "bond_A": 1.936, "bader_charge_e": 2.48, "born_charge_11_33_e": [2.61, 2.84], "shift_against_N_pm_per_MV_per_cm": 0.28, "shift_against_N_pm_per_percent_of_strain": 1.24}, "Zr": {"coordination": 3.9, "bond_A": 2.04, "bader_charge_e": 2.26, "born_charge_11_33_e": [3.99, 3.93], "shift_against_N_pm_per_MV_per_cm": 0.39, "shift_against_N_pm_per_percent_of_strain": 1.93}, "N": {"coordination": 3.8, "bond_A": 1.982, "bader_charge_e": -2.23, "born_charge_11_33_e": [-2.77, -2.89]}}, "effective_polar_frequency_11_33_per_cm": [558, 494], "ions'_part_of_the_permittivity_33": {"linear": 7.04, "between fields of ±1 MV/cm": 7.03}, "with_the_ions_clamped": {"e33_C_per_m2": -0.55, "C33_GPa": 355}, "ions'_part_of_e33_C_per_m2": {"linear": 2.63, "between strains of ±0.5%": 2.63}}, "second_code": {"method": "VASP 6.6.1, in r²SCAN+rVV10 at 600 eV on a shifted 2×2×2 k-mesh, from its own forces, stresses and Berry phases at our DFT code's structure, with the ions free only along our DFT code's patterns of shifts", "ions'_part_of_the_permittivity_33": {"our DFT code": 7.04, "VASP": 6.88}, "e33_C_per_m2": {"our DFT code": 2.09, "VASP": 2.09}, "C33_GPa": {"our DFT code": 197, "VASP": 197}}}}, "changes": {"from": "AlN with Mg on 25% of the cation sites and Zr on 25% of the cation sites, stress-free", "the wurtzite phase's static permittivity along c": {"r²SCAN+rVV10": -3.33, "r²SCAN": -3.18, "PBEsol": -3.95, "LDA": -4.11, "HSE06": -3.44, "methods_agree_on_the_sign": "yes"}, "the wurtzite phase's e33, in C/m²": {"r²SCAN+rVV10": -1.11, "r²SCAN": -1.13, "PBEsol": -1.25, "LDA": -1.23, "HSE06": -1.13, "methods_agree_on_the_sign": "yes"}, "the wurtzite phase's d33 with its plane clamped, in pm/V": {"r²SCAN+rVV10": -8.86, "r²SCAN": -8.79, "PBEsol": -12.05, "LDA": -11.08, "HSE06": -9.26, "methods_agree_on_the_sign": "yes"}, "the wurtzite phase's thickness coupling kt², in %": {"r²SCAN+rVV10": -14.1, "r²SCAN": -14.3, "PBEsol": -16.7, "LDA": -15.1, "HSE06": -14.3, "methods_agree_on_the_sign": "yes"}, "the wurtzite phase's C33, in GPa": {"r²SCAN+rVV10": 33, "r²SCAN": 33, "PBEsol": 35, "LDA": 31, "HSE06": 30, "methods_agree_on_the_sign": "yes"}}, "r²SCAN+rVV10_structure_of_the_wurtzite_phase": {"cell_A": [[9.905, 0.0, 0.0], [0.0, 11.438, 0.0], [0.0, 0.0, 10.322]], "fractional_positions": {"Mg": "0.9891 0.0024 0.0004; 0.1628 0.2559 0.9979; 0.0021 0.4949 0.0016; 0.5023 0.2510 0.0009; 0.3374 0.9976 0.5092; 0.3327 0.4934 0.0028; 0.6767 0.0057 0.9970; 0.8355 0.2447 0.9966; 0.6671 0.9952 0.5009; 0.8361 0.7540 0.9996; 0.6666 0.5036 0.5086; 0.8279 0.7520 0.4997", "Al": "0.9988 0.1665 0.2356; 0.1658 0.4166 0.2410; 0.9992 0.1647 0.7660; 0.1653 0.4178 0.7649; 0.9924 0.6672 0.2477; 0.1660 0.9206 0.2488; 0.9896 0.6655 0.7573; 0.1642 0.9237 0.7549; 0.3320 0.1685 0.2465; 0.5020 0.4146 0.2484; 0.3337 0.1708 0.7569; 0.5035 0.4150 0.7572; 0.3345 0.6658 0.2462; 0.5042 0.9237 0.2540; 0.3373 0.6648 0.7570; 0.5047 0.9251 0.7531; 0.6671 0.1625 0.2393; 0.8324 0.4139 0.2468; 0.6676 0.1611 0.7653; 0.8335 0.4133 0.7567; 0.6736 0.6650 0.2549; 0.8286 0.9145 0.2470; 0.6757 0.6649 0.7513; 0.8278 0.9136 0.7621", "Zr": "0.9932 0.9955 0.4891; 0.1663 0.2461 0.4942; 0.1604 0.7469 0.9943; 0.9926 0.5038 0.4913; 0.1652 0.7534 0.5025; 0.3314 0.0087 0.9903; 0.5018 0.2429 0.4908; 0.5077 0.7535 0.9972; 0.3396 0.4998 0.4923; 0.5084 0.7556 0.4994; 0.8271 0.2489 0.4928; 0.6705 0.4946 0.9917", "N": "0.0007 0.9991 0.2125; 0.1667 0.2513 0.2128; 0.9970 0.1674 0.4284; 0.1664 0.4177 0.4349; 0.0010 0.9997 0.6941; 0.1678 0.2525 0.6958; 0.0043 0.1654 0.9395; 0.1682 0.4209 0.9381; 0.9987 0.5004 0.2154; 0.1666 0.7496 0.2043; 0.9999 0.6723 0.4334; 0.1716 0.9162 0.4337; 0.9996 0.5002 0.6942; 0.1685 0.7502 0.7069; 0.9988 0.6627 0.9350; 0.1623 0.9163 0.9350; 0.3325 0.0016 0.1990; 0.4984 0.2498 0.2132; 0.3304 0.1602 0.4330; 0.5055 0.4146 0.4352; 0.3324 0.0027 0.7122; 0.4981 0.2515 0.6941; 0.3329 0.1729 0.9346; 0.4996 0.4178 0.9347; 0.3348 0.5007 0.2155; 0.5001 0.7501 0.2048; 0.3341 0.6706 0.4329; 0.4983 0.9178 0.4343; 0.3359 0.5030 0.6951; 0.5015 0.7512 0.7066; 0.3378 0.6662 0.9377; 0.5011 0.9197 0.9343; 0.6655 0.9987 0.2021; 0.8327 0.2501 0.2102; 0.6671 0.1599 0.4284; 0.8262 0.4179 0.4332; 0.6664 0.0006 0.7012; 0.8349 0.2490 0.6954; 0.6645 0.1704 0.9388; 0.8372 0.4143 0.9337; 0.6667 0.4985 0.2012; 0.8321 0.7476 0.2038; 0.6653 0.6646 0.4348; 0.8310 0.9146 0.4311; 0.6684 0.4985 0.7094; 0.8337 0.7479 0.6997; 0.6698 0.6668 0.9322; 0.8330 0.9138 0.9363"}}, "run_times": ["one phase's search with PET-MAD, and its r²SCAN+rVV10 relaxations in our DFT code, 2 runs (96 atoms): 90 to 178 s each on 8 vCPUs (AMD EPYC, Intel Xeon).", "r²SCAN+rVV10 relaxations and responses to fields and strains, for 1 phase, in our DFT code (96 atoms): 1,072 s on 16 vCPUs (Intel Xeon).", "the phases relaxed again in r²SCAN, in our DFT code, with steps from PET-MAD (96 atoms): 34 s on 8 vCPUs (AMD EPYC).", "r²SCAN relaxations and responses to fields and strains, for 1 phase, in our DFT code (96 atoms): 773 s on 16 vCPUs (AMD EPYC).", "the phases relaxed again in PBEsol, in our DFT code, with steps from PET-MAD (96 atoms): 62 s on 8 vCPUs (Intel Xeon).", "PBEsol relaxations and responses to fields and strains, for 1 phase, in our DFT code (96 atoms): 697 s on 16 vCPUs (Intel Xeon).", "the phases relaxed again in LDA, in our DFT code, with steps from PET-MAD (96 atoms): 240 s on 8 vCPUs (Intel Xeon).", "LDA relaxations and responses to fields and strains, for 1 phase, in our DFT code (96 atoms): 401 s on 16 vCPUs (AMD EPYC).", "HSE06 relaxations and responses to fields and strains, for 1 phase, in our DFT code (96 atoms): 162 s on one H100."]}